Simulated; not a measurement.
{"formula": "MoPd2Ag", "space_group": "P4/mmm", "property": "Bader charges", "method": {"name": "r²SCAN, with Bader's analysis of the density", "program": "our DFT code", "known_error": "In our tests on over 100 crystals, our DFT code's and VASP's mean charges of an element differed by 0.01 e in the median, and by about 0.3 e at most, in perchlorates, where our DFT code's match a calculation with all the electrons."}, "notes": ["A Bader charge is not an oxidation state: in a salt it's usually smaller, and in an alloy it also counts how the atoms share the space.", "Our own script averages the atoms' charges, and gives any maximum of the density on a bond between two like atoms of a non-metal or metalloid to those atoms.", "Electrons between the atoms, as in an electride, count as an atom's unless the density has a maximum there."], "structure": {"cell": {"a": 2.778, "c": 8.021}, "sites": [["Mo", "1a", 0, 0, 0], ["Pd", "2h", 0.5, 0.5, 0.2372], ["Ag", "1b", 0, 0, 0.5]], "relaxed_in": "r²SCAN", "starting_structure": "a calculated one from the Alexandria database"}, "values": {"mean_charges_e": {"Mo": 0.75, "Pd": -0.4, "Ag": 0.04}, "mean_basin_volumes_Å3": {"Mo": 13.8, "Pd": 16.1, "Ag": 16.0}}, "ground_state": {"method": "r²SCAN", "program": "our DFT code", "energy_above_hull_meV_per_atom": 25, "magnetic_order": "none"}, "run_times": {"this_property": ["Our DFT code, r²SCAN single point with Bader charges (4 atoms, 3,380 k-points): 18 s on 4 vCPUs (AMD EPYC)."]}}